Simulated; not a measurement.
{"formula": "NaBi2NbO6", "space_group": "P2_1/c", "property": "relaxed structure and formation energy", "method": {"name": "r²SCAN", "program": "dft", "known_error": "On oxides and halides in our tests, it missed measured formation enthalpies by 0.07 eV per atom and volumes by 1% on average. Its competing phases and elements may have used any of our builds. Put on one zero, their energies agreed within 0.13 meV per atom in nine of ten, but about one magnetic run in fifty ended in another state."}, "notes": ["A learned potential took the relaxation's first steps, and DFT finished it. No distortion of lower symmetry was looked for, except any that an order of spins or orbitals brings, so the crystal may be unstable against one.", "The values with spin–orbit coupling rest on a further run, with no atom moved. All the others leave it out. In our tests on four compounds of Pb, formation energies lay 0.12 eV per atom below measured enthalpies on average without the coupling, and 0.03 below with it.", "The hull is built from a list of measured and predicted phases of these elements, in the same method. Most of those were relaxed by a learned potential and then loosely by DFT, which in a few left the potential's cell as it was.", "In our tests the cohesive energies of 22 transition metals missed by 0.4 eV per atom on average, and a compound carries its elements' errors in proportion.", "Without spin–orbit coupling, which lowers free atoms of Tl, Pb, Bi and Po, the cohesive energy is too high.", "A label such as O1 counts that element's sites, in the structure's order.", "The formation energy is relative to bcc Na, rhombohedral Bi, bcc Nb and O₂ molecules.", "Our list of phases has no other structure of this formula, so none was compared.", "With spin–orbit coupling a gap in r²SCAN is usually too narrow, so it needn't be nearer the real one than the gap without."], "values": {"formation_energy_eV_per_atom": -1.976, "energy_above_hull_meV_per_atom": 37, "cohesive_energy_eV_per_atom": 4.89, "band_gap_eV": 2.84, "gap_is_direct": true, "least_direct_gap_eV": 2.84, "density_g_per_cm3": 7.6, "volume_Å3_per_atom": 13.77, "magnetic_order": "none", "formation_energy_with_spin_orbit_eV_per_atom": -1.882, "band_gap_with_spin_orbit_eV": 2.46, "least_direct_gap_with_spin_orbit_eV": 2.46, "dimensions_of_bonding": 3, "is_polar": false, "nearest_neighbours_Å": {"Nb–O": 2.0, "Bi–O": 2.17, "Na–O": 2.4}, "neighbours": {"Na": "6 O (2 at 2.40, 2 at 2.41 and 2 at 2.47 Å) [NaO₆ octahedron, angles 83 to 97°]", "Bi": "8 O (3 at 2.17 to 2.23 and 5 at 2.59 to 2.97 Å)", "Nb": "6 O (4 at 2.00 and 2 at 2.01 Å) [NbO₆ octahedron]", "O1": "1 Nb at 2.00 Å, 3 Bi (1 at 2.23, 1 at 2.77 and 1 at 2.90 Å) and 1 Na at 2.41 Å", "O2": "1 Nb at 2.00 Å, 3 Bi (1 at 2.22, 1 at 2.88 and 1 at 2.97 Å) and 1 Na at 2.47 Å", "O3": "1 Nb at 2.01 Å, 2 Bi at 2.17 and 2.59 Å and 1 Na at 2.40 Å"}, "shortest_distances_of_other_pairs_Å": {"Na–Bi": 3.36, "Bi–Nb": 3.45}, "lowest_mixture_of_other_formulas": [{"formula": "Bi2O3", "space_group": "P2_1/c", "share_of_atoms": 0.5, "formation_energy_eV_per_atom": -1.284, "structure_is_from": "the Materials Project"}, {"formula": "NaNbO3", "space_group": "R3c", "share_of_atoms": 0.5, "formation_energy_eV_per_atom": -2.741, "structure_is_from": "the Materials Project"}], "energy_above_that_mixture_meV_per_atom": 37}, "structure": {"cell": {"a": 5.6, "b": 6.078, "c": 9.68, "beta": 123.29}, "sites": [["Na", "2a", 0, 0, 0], ["Bi", "4e", 0.235, 0.0412, 0.7474], ["Nb", "2d", 0.5, 0, 0.5], ["O", "4e", 0.141, 0.154, 0.4436], ["O", "4e", 0.2921, 0.7136, 0.428], ["O", "4e", 0.4134, 0.0583, 0.2726]], "relaxed_in": "r²SCAN", "before_relaxation": {"source": "a calculated one from the Alexandria database", "space_group": "P2_1/c", "cell": {"a": 5.664, "b": 6.104, "c": 9.855, "beta": 123.14}, "sites": [["Na", "2a", 0, 0, 0], ["Bi", "4e", 0.2292, 0.0424, 0.742], ["Nb", "2d", 0.5, 0, 0.5], ["O", "4e", 0.1435, 0.1584, 0.4468], ["O", "4e", 0.2795, 0.7167, 0.4205], ["O", "4e", 0.4158, 0.0673, 0.2746]]}}, "notes_on_the_results": {"notes": ["Through its 6 O, Na shares faces with 2 Bi, edges with 4 Bi, and corners with 2 Bi and 6 Nb. Through its 8 O, Bi shares faces with 1 Na and 1 Nb, edges with 2 Na, 4 Bi and 2 Nb, and corners with 1 Na, 6 Bi and 1 Nb. Through its 6 O, Nb shares faces with 2 Bi, edges with 4 Bi, and corners with 6 Na and 2 Bi.", "No moments survive from a start with parallel spins.", "The band gap is direct, at the zone-boundary point k = (0.5, 0, 0). Here k is in the reciprocal axes of the conventional cell.", "Without spin–orbit coupling, a wide gap in r²SCAN of an oxide of Bi is typically within about 10% of the measured edge of absorption."]}, "run_times": {"relaxation_and_ground_state": ["The learned potential PET-MAD, first guess at the structure, which DFT may not use (20 atoms): 10 s on 4 vCPUs (Intel Xeon).", "r²SCAN single point, 2 runs (20 atoms): 8 s (24 k-points) and 20 s (36 k-points, spin-polarised) on 4 vCPUs (Intel Xeon).", "r²SCAN single point (20 atoms, 140 k-points): 11 s on 16 vCPUs (Intel Xeon).", "r²SCAN relaxation (20 atoms, 36 k-points, 7 steps): 14 s on 16 vCPUs (Intel Xeon).", "r²SCAN single point with band energies (20 atoms, 36 k-points, bands at 97 k-points): 18 s on 16 vCPUs (Intel Xeon).", "r²SCAN single point with band energies (20 atoms, 36 k-points, bands at 22 k-points): 19 s on 4 vCPUs (Intel Xeon).", "r²SCAN+SOC single point with band energies, 2 runs (20 atoms, 24 k-points): 17 s (bands at 12 k-points) and 17 s (with a search for the band edges over many further k-points) on 16 vCPUs (Intel Xeon).", "Together these used 24 vCPU-minutes."]}}